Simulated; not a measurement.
{"formula": "CrNbSe4S", "space_group": "P2_1/m", "property": "phonon spectrum", "method": {"name": "harmonic phonons by finite displacements in r²SCAN+rVV10", "program": "The DFT code for the forces and phonopy 4.13 for the interpolation, with our own scripts for the force constants and sums", "known_error": "In our tests on crystals that r²SCAN makes magnetic metals, the highest optical frequency at Γ, without any longitudinal shift, was typically 4% from the measured one and at worst 19% (12 crystals), but it gave a stable ferromagnet (hcp Co) a large imaginary mode in two programs."}, "notes": ["The force constants are from frozen waves at 8 distinct wavevectors, on a superlattice that is at least 7 Å across. The softest waves were calculated again with more k-points.", "The electrons are smeared by 0.15 eV, which weakens any anomaly that comes from the Fermi surface.", "The sums over the modes are given whether or not the crystal survives to each temperature, and leave out anharmonicity, thermal expansion, the electrons' part and the spins' part.", "The k-points can move a metal's low modes far: in our tests a denser mesh raised one by half in one metal, and made a large imaginary one real in another.", "An instability that the Fermi surface causes between the calculated wavevectors could be missed, as could a weak one to a uniform strain.", "The Debye temperature is that of a Debye spectrum with the same mean frequency, and can lie far from the usual one, which rests on the sound waves.", "The dispersion's lines are in the reciprocal axes of the conventional cell, and run from Γ up to the wave that doubles the primitive cell. A point with * is interpolated, which is least sure for the lowest branches, and can make a real mode imaginary. On a superlattice under 10 Å across, a low mode with * can be off by half or more, as one was in our test of HfVGe.", "Wavevectors q are in the reciprocal axes of the conventional cell.", "The remaining notes are on the crystal's structure and ground state.", "Without a U, r²SCAN+rVV10 can turn an insulating sulfide or selenide with moments into a metal, as r²SCAN did GaV₄S₈ in our tests, though most such metals had no gap in HSE06 either.", "r²SCAN+rVV10 can give a metal moments that are too large, or that the real one lacks, and can choose the wrong order."], "caution": "Some of these results are doubtful; see the notes after them.", "values": {"has_imaginary_modes": false, "highest_frequency_cm-1": 367, "optical_frequencies_at_gamma_cm-1": [53, 67, 68, 76, 89, 96, 102, 106, 111, 114, 115, 116, 143, 145, 150, 153, 165, 178, 180, 189, 191, 194, 212, 222, 223, 231, 232, 250, 253, 254, 257, 260, 267, 288, 303, 317, 339, 361, 366], "frequencies_at_zone_boundary_cm-1": {"q = (0, 0, 1/2)": [21, 28, 31, 43, 58, 77, 79, 81, 84, 93, 109, 112, 115, 116, 128, 143, 144, 145, 155, 161, 178, 181, 189, 194, 203, 208, 212, 230, 230, 233, 236, 249, 253, 253, 266, 267, 294, 302, 321, 340, 359, 365], "q = (1/2, 0, 0)": [24, 31, 39, 48, 66, 68, 78, 81, 92, 99, 104, 110, 112, 114, 117, 143, 146, 146, 157, 164, 180, 181, 189, 193, 194, 213, 221, 221, 231, 232, 248, 250, 255, 255, 262, 266, 290, 300, 318, 338, 361, 367], "q = (1/2, 0, 1/2)": [33, 36, 40, 46, 62, 74, 77, 86, 90, 91, 105, 107, 115, 116, 117, 143, 146, 147, 158, 160, 180, 181, 189, 197, 202, 210, 213, 230, 231, 233, 236, 249, 251, 254, 265, 267, 293, 302, 322, 339, 359, 367], "q = (0, 1/2, 0)": [78, 78, 99, 99, 114, 114, 119, 119, 127, 127, 136, 136, 139, 139, 156, 156, 158, 158, 165, 165, 176, 176, 196, 196, 213, 213, 214, 214, 240, 240, 245, 245, 266, 266, 288, 288, 297, 297, 332, 332, 338, 338], "q = (1/2, 1/2, 0)": [79, 79, 102, 102, 112, 112, 121, 121, 124, 124, 133, 133, 136, 136, 159, 159, 160, 160, 165, 165, 176, 176, 198, 198, 211, 211, 215, 215, 241, 241, 245, 245, 266, 266, 286, 286, 297, 297, 332, 332, 339, 339], "q = (0, 1/2, 1/2)": [80, 80, 96, 96, 112, 112, 124, 124, 127, 127, 130, 130, 140, 140, 155, 155, 160, 160, 166, 166, 176, 176, 189, 189, 210, 210, 221, 221, 244, 244, 249, 249, 265, 265, 282, 282, 298, 298, 332, 332, 339, 339], "q = (1/2, 1/2, 1/2)": [83, 83, 98, 98, 112, 112, 123, 123, 125, 125, 128, 128, 137, 137, 158, 158, 159, 159, 165, 165, 177, 177, 190, 190, 210, 210, 221, 221, 244, 244, 249, 249, 264, 264, 282, 282, 298, 298, 332, 332, 339, 339]}, "dispersion_cm-1": {"(ζ, 0, 0)": {"ζ = 0": [0, 0, 0, 53, 67, 68, 76, 89, 96, 102, 106, 111, 114, 115, 116, 143, 145, 150, 153, 165, 178, 180, 189, 191, 194, 212, 222, 223, 231, 232, 250, 253, 254, 257, 260, 267, 288, 303, 317, 339, 361, 366], "ζ = 1/4*": [16, 19, 26, 53, 67, 67, 77, 84, 94, 101, 106, 110, 112, 114, 117, 143, 145, 148, 155, 164, 179, 180, 189, 193, 194, 212, 221, 222, 231, 232, 249, 251, 255, 256, 261, 266, 289, 301, 317, 338, 361, 366], "ζ = 1/2": [24, 31, 39, 48, 66, 68, 78, 81, 92, 99, 104, 110, 112, 114, 117, 143, 146, 146, 157, 164, 180, 181, 189, 193, 194, 213, 221, 221, 231, 232, 248, 250, 255, 255, 262, 266, 290, 300, 318, 338, 361, 367]}, "(0, ζ, 0)": {"ζ = 0": [0, 0, 0, 53, 67, 68, 76, 89, 96, 102, 106, 111, 114, 115, 116, 143, 145, 150, 153, 165, 178, 180, 189, 191, 194, 212, 222, 223, 231, 232, 250, 253, 254, 257, 260, 267, 288, 303, 317, 339, 361, 366], "ζ = 1/4*": [51, 69, 75, 96, 96, 97, 102, 104, 106, 111, 119, 120, 123, 147, 148, 150, 152, 154, 159, 161, 166, 170, 188, 190, 205, 214, 220, 223, 241, 244, 252, 253, 256, 262, 264, 272, 297, 303, 322, 330, 349, 352], "ζ = 1/2": [78, 78, 99, 99, 114, 114, 119, 119, 127, 127, 136, 136, 139, 139, 156, 156, 158, 158, 165, 165, 176, 176, 196, 196, 213, 213, 214, 214, 240, 240, 245, 245, 266, 266, 288, 288, 297, 297, 332, 332, 338, 338]}, "(0, 0, ζ)": {"ζ = 0": [0, 0, 0, 53, 67, 68, 76, 89, 96, 102, 106, 111, 114, 115, 116, 143, 145, 150, 153, 165, 178, 180, 189, 191, 194, 212, 222, 223, 231, 232, 250, 253, 254, 257, 260, 267, 288, 303, 317, 339, 361, 366], "ζ = 1/4*": [13, 18, 34, 47, 55, 77, 78, 81, 94, 95, 106, 112, 115, 116, 123, 143, 145, 147, 154, 163, 178, 181, 189, 193, 197, 212, 218, 226, 231, 233, 243, 252, 253, 254, 263, 267, 291, 302, 319, 339, 360, 366], "ζ = 1/2": [21, 28, 31, 43, 58, 77, 79, 81, 84, 93, 109, 112, 115, 116, 128, 143, 144, 145, 155, 161, 178, 181, 189, 194, 203, 208, 212, 230, 230, 233, 236, 249, 253, 253, 266, 267, 294, 302, 321, 340, 359, 365]}}, "density_of_states": {"bin_width_cm-1": 20, "percent_of_modes": [0, 1, 2, 4, 8, 10, 7, 11, 8, 5, 6, 6, 10, 6, 4, 2, 5, 3, 1]}, "mean_frequency_cm-1": 188, "mean_frequency_by_element_cm-1": {"Cr": 213, "Nb": 202, "Se": 152, "S": 290}, "debye_temperature_of_the_mean_frequency_K": 360, "widest_gap_cm-1": 13, "branch_groups": [{"branches": 38, "range_cm-1": [0, 304], "kinetic_energy_percent": {"Se": 63, "Cr": 15, "Nb": 14}}, {"branches": 4, "range_cm-1": [317, 367], "kinetic_energy_percent": {"S": 79, "Nb": 12}}], "zero_point_energy_meV_per_atom": 34.9, "vibrational_free_energy_meV_per_atom": {"50 K": 34, "100 K": 31, "200 K": 14, "298 K": -14, "600 K": -140, "1000 K": -368}, "vibrational_entropy_J_per_K_mol_atoms": {"50 K": 2.9, "100 K": 9.9, "200 K": 22.4, "298 K": 31.3, "600 K": 48.0, "1000 K": 60.6}, "isochoric_heat_capacity_J_per_K_mol_atoms": {"50 K": 6.1, "100 K": 14.4, "200 K": 21.1, "298 K": 23.1, "600 K": 24.5, "1000 K": 24.8}, "isochoric_specific_heat_at_298_K_J_per_g_K": 0.328, "mean_on_site_force_constant_N_per_m": {"Cr": 153, "Nb": 259, "Se": 126, "S": 168}, "rms_displacement_along_one_axis_at_298_K_Å": {"Cr": 0.089, "Nb": 0.078, "Se": 0.093, "S": 0.081}, "rms_displacement_along_one_axis_at_0_K_Å": {"Cr": 0.044, "Nb": 0.035, "Se": 0.042, "S": 0.046}, "rms_displacement_by_axis_at_298_K_Å": {"Cr": {"a": 0.092, "b": 0.087, "c": 0.081}, "Nb": {"a": 0.08, "b": 0.07, "c": 0.08}, "Se": {"a": 0.096, "b": 0.089, "c": 0.093}, "S": {"a": 0.082, "b": 0.081, "c": 0.077}}}, "structure": {"cell": {"a": 9.131, "b": 3.5, "c": 10.192, "beta": 115.61}, "sites": [["Cr", "2e", 0.0734, 0.25, 0.387], ["Nb", "2e", 0.7787, 0.25, 0.8745], ["Se", "2e", 0.1381, 0.25, 0.6505], ["Se", "2e", 0.324, 0.25, 0.9855], ["Se", "2e", 0.4609, 0.25, 0.2429], ["Se", "2e", 0.72, 0.25, 0.5886], ["S", "2e", 0.0247, 0.25, 0.1335]], "relaxed_in": "r²SCAN+rVV10", "starting_structure": "a calculated one, made by putting other elements into a structure from the Materials Project or the Crystallography Open Database and relaxing it with the learned potential PET-OMat"}, "ground_state": {"method": "r²SCAN+rVV10", "program": "dft", "energy_above_hull_meV_per_atom": 0, "magnetic_order": "ferromagnetic", "kind_of_order_is_decided_in_this_method": false}, "notes_on_the_results": {"notes": ["The zone's boundary is listed only where a wave doubles the cell. The softest mode there has 78% of its kinetic energy on Se and 13% on Cr.", "The displacements are rough, since they rest on long waves that slide layers, chains or molecules past one another.", "The forces are those of its calculated ferromagnetic order at 0 K.", "The remaining notes are on the crystal's structure and ground state.", "The magnetic order is undecided, since the lowest states are too close to rank with confidence."]}, "run_times": {"this_property": ["r²SCAN+rVV10 single point, 151 runs (spin-polarised): from 23 s (14 atoms, 144 k-points) to 6.5 min (28 atoms, 192 k-points) on 16 vCPUs, summing to 5.9 h.", "phonopy, phonon spectrum and thermal properties from given force constants (14 atoms): 3 s on 4 vCPUs (AMD EPYC).", "phonopy, phonon density of states from given force constants (14 atoms): 2 s on 4 vCPUs (AMD EPYC).", "phonopy, phonon dispersion from given force constants (14 atoms): 2 s on 4 vCPUs (AMD EPYC).", "Together these used 95 vCPU-hours."]}}